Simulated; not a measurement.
{"formula": "Ba4Ru3O10", "space_group": "Cmce", "property": "magnetic ordering temperature, exchange couplings and magnons", "method": {"name": "r²SCAN linear response, with a classical Monte Carlo", "program": "The DFT code and UppASD 6.0.2"}, "notes": ["These values belong to the calculated collinear order, which may well not be the real one, and another order would have others.", "The spins are turned slightly, with all the electrons free to relax, and the energy is mapped on E = −Σ J e·e over pairs of unit vectors, so a positive J favours parallel spins.", "The model leaves out anisotropy, which can hold a collinear order against a small gain.", "The Curie–Weiss temperature is much rougher than an ordering temperature, and can have the wrong sign where couplings compete.", "A coupling's neighbours are the number of such pairs that an atom of its first site has, on average.", "With the same couplings, quantum spins S would have mean-field and Curie–Weiss temperatures (S + 1)/S times as large as these classical ones.", "An element's sites are numbered as they come in the structure.", "The remaining notes are on the crystal's structure and ground state.", "r²SCAN can choose the wrong magnetic order, or give one to a crystal that really has none."], "caution": "The crystal's structure or ground state is in some doubt; see the notes after the results.", "values": {"neel_temperature_K": 30, "mean_field_temperature_K": 185, "curie_weiss_temperature_K": -97, "model_keeps_the_order": false, "magnon_bandwidth_meV": null, "mean_spins_with_what_they_induce_μB": {"Ru2": 2.24}, "chief_couplings": [{"pair": "Ru2–Ru2", "distance_Å": 3.92, "neighbours": 2, "spins": "opposed", "J_meV": 4.6}, {"pair": "Ru2–Ru2", "distance_Å": 5.11, "neighbours": 1, "spins": "opposed", "J_meV": -38.8}, {"pair": "Ru2–Ru2", "distance_Å": 5.78, "neighbours": 2, "spins": "parallel", "J_meV": -2.8}, {"pair": "Ru2–Ru2", "distance_Å": 5.9, "neighbours": 2, "spins": "opposed", "J_meV": -1.2}, {"pair": "Ru2–Ru2", "distance_Å": 7.71, "neighbours": 2, "spins": "opposed", "J_meV": -1.1}, {"pair": "Ru2–Ru2", "distance_Å": 7.88, "neighbours": 4, "spins": "parallel", "J_meV": 4.8}, {"pair": "Ru2–Ru2", "distance_Å": 9.77, "neighbours": 1, "spins": "opposed", "J_meV": -3.6}]}, "structure": {"cell": {"a": 5.779, "b": 13.271, "c": 13.104}, "sites": [["Ba", "8f", 0, 0.0352, 0.3619], ["Ba", "8f", 0, 0.2385, 0.111], ["Ru", "4a", 0, 0, 0], ["Ru", "8f", 0, 0.1241, 0.8509], ["O", "8e", 0.25, 0.3776, 0.25], ["O", "8f", 0, 0.0338, 0.1533], ["O", "8f", 0, 0.2319, 0.3537], ["O", "16g", 0.2295, 0.1114, 0.9638]], "relaxed_in": "r²SCAN", "starting_structure": "a calculated one from the Materials Project"}, "measured": ["The measured magnetic order is antiferromagnetic, with only the Ru at the trimers' ends ordered, at low temperature (quoted by Skaggs et al., Chemistry of Materials, 2024).", "The measured Néel temperature is about 105 K (quoted by Skaggs et al., Chemistry of Materials, 2024).", "A real order can be non-collinear, or repeat over a longer distance than any of the few arrangements that are calculated."], "ground_state": {"method": "r²SCAN", "program": "dft", "energy_above_hull_meV_per_atom": 0, "magnetic_order": "antiferromagnetic"}, "notes_on_the_results": {"notes": ["In this calculation it is an insulator, with a gap of 0.45 eV. That is judged on a k-mesh, between whose points so narrow a gap may close. The moment on O3 (0.19 μB) counts as induced, and not as a spin. Induced moments are by Hirshfeld's partitioning.", "All of one atom's couplings add up to: Ru2 +47.6 meV. In such a sum each counts as positive where it favours this order. The model fades them out between 7 and 14 Å, and each sum is of the faded ones, though the chief couplings are given whole. In the model, parallel spins lie 36 meV per spin above this order, with the structure held.", "Cooled in UppASD, the model ends in a spiral or canted state, 0.11 meV per spin below this order. That gain is 0.4% of the cooled state's energy. In that state the Ru2–Ru2 pairs at 5.78 Å that are parallel in this order have a mean cosine of +0.22, and the Ru2–Ru2 pairs at 7.88 Å that are parallel in this order have a mean cosine of +0.78.", "In a classical Monte Carlo (UppASD) the cooled state orders at 30 K, against 185 K in mean field. That state isn't the collinear order that was calculated, but is nearly level with it and has no net moment either, so its temperatures are taken for the crystal's. The order's stiffness depends on distant couplings, which fade out of the model between 7 and 14 Å, so the Monte Carlo's figure is rough.", "The response is on a k-mesh of 81 points, with a smearing of 0.05 eV.", "Moments on 4d and 5d elements, here Ru, often shrink when they're turned far, which this model leaves out.", "The remaining notes are on the crystal's structure and ground state.", "Without a U, the gap in r²SCAN of a compound with moments on an open d shell can be several times too narrow.", "The ground state leaves out spin–orbit coupling, which is strong on Ru, and can change or remove the moments, and with them the order and any gap."]}, "run_times": {"this_property": ["r²SCAN single point (34 atoms, 30 k-points, spin-polarised, light settings): 20 s on 16 vCPUs (AMD EPYC).", "r²SCAN single point with exchange couplings (34 atoms, 81 k-points, spin-polarised): 5.5 min on 16 vCPUs (Intel Xeon).", "UppASD, classical Heisenberg Monte Carlo temperature scan with the model's ground state (4 spins and 196 couplings per cell, supercells of some thousands of spins): 3.9 min on 2 vCPUs (AMD EPYC).", "Together these used 1.7 vCPU-hours."]}}